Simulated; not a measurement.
{"formula": "In7Ga2Bi2", "space_group": "C2/m", "property": "optical response and colour of a metal", "method": {"name": "r²SCAN", "program": "dft", "known_error": "In our tests on 21 metals, its reflectance near 633 nm missed the measured one by 4 percentage points in the median, but by 19 to 28 in copper, TiN and AuAl₂, and in an earlier test by 38 in VN."}, "notes": ["The spectrum is that of independent particles, without local fields or spin–orbit coupling. The free electrons' damping isn't calculated, but taken as 0.1 eV. The transitions between bands are smeared by 0.1 eV, and their lifetimes, which would smooth peaks and dips, are left out.", "A reflectance is a flat surface's at normal incidence, and the colour is that of its mirror reflection in daylight. They and ε are means over polarisations. The film is free-standing and has that mean ε, and the sunlight is AM1.5G. The sphere is far smaller than the wavelength, and a value for a range is a mean over photon energy.", "The lowest plasmon is taken as the first energy at which ε₁ rises through zero with an ε₂ under 2, or under 5 if that zero is sharp. The strongest peak of energy loss can lie far higher. Over 8 eV ε₁ often grazes zero, so the plasmon can be many eV wide, and another zero could have counted. Its energy hasn't been tested against measurement."], "values": {"unscreened_plasma_energy_of_free_electrons_eV": 6.37, "least_unscreened_plasma_energy_over_polarisations_eV": 5.65, "polarisation_of_plasmon_and_onset": "in the direction in which the crystal conducts best", "lowest_plasmon_eV": 11.51, "interband_onset_eV": null, "reflectance_percent": {"450 nm": 84, "550 nm": 84, "633 nm": 84, "650 nm": 84}, "permittivity_at_633_nm": {"ε1": -36, "ε2": 25}, "interband_ε2": {"0.5 eV": 216, "0.75 eV": 129, "1 eV": 83, "1.25 eV": 58, "1.5 eV": 40, "2 eV": 24, "3 eV": 8.2, "5 eV": 1.6}, "plasmonic_quality_−ε1/ε2_at_633_nm": 1.4, "colour_CIELAB": {"L*": 93, "a*": 0, "b*": 0, "C*": 0}, "sunlight_absorbed_by_an_opaque_piece_percent": 15, "daylight_through_a_10_nm_film_percent": 12, "width_of_hyperbolic_range_eV": 0.0, "absorption_of_a_small_sphere_in_water_um2_per_um3": {"400 to 700 nm": 5.4, "700 to 1350 nm": 1.4}, "mean_interband_ε2_from_800_to_2500_nm": 96}, "structure": {"cell": {"a": 7.032, "b": 8.962, "c": 9.298, "beta": 97.28}, "sites": [["In", "2a", 0, 0, 0], ["In", "4i", 0.2339, 0, 0.7303], ["In", "8j", 0.1103, 0.3188, 0.8592], ["Ga", "4i", 0.1887, 0, 0.3594], ["Bi", "4h", 0, 0.2692, 0.5]], "relaxed_in": "r²SCAN", "starting_structure": "a calculated one from the Alexandria database"}, "ground_state": {"method": "r²SCAN", "program": "dft", "energy_above_hull_meV_per_atom": 113, "magnetic_order": "none"}, "notes_on_the_results": {"notes": ["The free electrons' plasma energy is 6.37 eV (7.0 along b, 6.4 at 46° from a and 5.6 at 39° from c). The plasmon is given for light polarised in the direction in which the crystal conducts best. With the transitions between bands, the lowest plasmon lies at 11.51 eV, where that polarisation's ε₁ rises through zero and ε₂, with the free electrons' part, is 0.23.", "For light polarised in the direction in which the crystal conducts best, the ε₂ of the transitions between bands is already over 1 at 0.3 eV, the lowest energy that is looked at, so no onset is given. A clear window, in which it stays under 1 just above the plasmon, is looked for only where the plasmon lies under 5 eV.", "At 633 nm, depending on the polarisation, the reflectance runs from 82 to 86%, a contrast of 3 points by the unrounded values.", "The absorption of a small sphere of it in water has no strong, clear peak between 0.5 and 5 eV, but rises to 78 μm² per μm³ by 5 eV. The sphere's plasmon needs ε₁ near −3.5 and a small ε₂."]}, "run_times": {"this_property": ["r²SCAN single point with independent-particle optics (11 atoms, 216 k-points, 156 bands, k·p interpolation between the k-points): 93 s on 16 vCPUs (AMD EPYC)."]}}